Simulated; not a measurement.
{"formula": "Pd9AuIn2", "space_group": "P4/mmm", "property": "electric field gradients and quadrupole couplings", "method": {"name": "r²SCAN", "program": "our DFT code", "known_error": "These runs use's own PAW data, which differ from the ground state's."}, "notes": ["The gradients are for atoms at rest. Vzz is the tensor's principal value of largest size. A coupling is the size of eQVzz/h, for the isotope's tabulated quadrupole moment Q (Stone, IAEA, INDC(NDS)-0833, 2021). A site's number counts its element's sites in the structure's order.", "Spin–orbit coupling is left out, which can move the gradients at and beside Au and In. In our tests it moved some heavy elements' by next to nothing, and Bi's in Bi₂Se₃ by over half."], "caution": "Some of these results are doubtful; see the notes after them.", "structure": {"cell": {"a": 4.009, "c": 11.806}, "sites": [["Pd", "1a", 0, 0, 0], ["Pd", "2e", 0, 0.5, 0.5], ["Pd", "2g", 0, 0, 0.3324], ["Pd", "4i", 0, 0.5, 0.1663], ["Au", "1c", 0.5, 0.5, 0], ["In", "2h", 0.5, 0.5, 0.3323]], "relaxed_in": "r²SCAN", "starting_structure": "a calculated one from the Alexandria database"}, "values": {"sites": {"Pd1": {"Vzz_1e21_V_per_m2": 2.93, "asymmetry": 0.0, "isotope": "105Pd", "quadrupole_coupling_size_MHz": 46.7, "highest_NQR_line_MHz": 14.0}, "Pd2": {"Vzz_1e21_V_per_m2": -5.3, "asymmetry": 0.29, "isotope": "105Pd", "quadrupole_coupling_size_MHz": 84.5, "highest_NQR_line_MHz": 25.0}, "Pd3": {"Vzz_1e21_V_per_m2": -3.86, "asymmetry": 0.0, "isotope": "105Pd", "quadrupole_coupling_size_MHz": 61.7, "highest_NQR_line_MHz": 18.5}, "Pd4": {"Vzz_1e21_V_per_m2": 1.58, "asymmetry": 0.94, "isotope": "105Pd", "quadrupole_coupling_size_MHz": 25.1, "highest_NQR_line_MHz": 6.72}, "Au": {"Vzz_1e21_V_per_m2": 1.27, "asymmetry": 0.0, "Vzz_axis": "along c", "isotope": "197Au", "quadrupole_coupling_size_MHz": 16.9, "highest_NQR_line_MHz": 8.43}, "In": {"Vzz_1e21_V_per_m2": -0.71, "asymmetry": 0.0, "isotope": "115In", "quadrupole_coupling_size_MHz": 13.2, "highest_NQR_line_MHz": 2.19}}}, "ground_state": {"method": "r²SCAN", "program": "our DFT code", "energy_above_hull_meV_per_atom": 21, "magnetic_order": "none"}, "notes_on_the_results": {"notes": ["At Au, a coarser mesh of k-points changes the gradient by 20%.", "By Löwdin's projections in our DFT code, Au's d orbitals hold 9.68 electrons, and dxy + dx²−y² − (dxz + dyz)/2 − dz² is 0.00, with z along the axis of Vzz. These counts move charge from anions to cations, so they compare only between sites with like neighbours, and to about 0.03 electron. A positive imbalance makes Vzz more positive, but uneven p orbitals, which aren't counted, often outweigh it.", "The gradient at Pd1, Pd2, Pd3 and Pd4 is what is left of large parts that cancel. In our repeats of gradients over 0.3 × 10²¹ V/m² that passed our other checks, our DFT code's and VASP's sizes differed by over a quarter at 3 of 36 sites of Pd.", "The gradient at Au is less sure than the known error says. Those of linear gold(I) were 11 to 38% too small, and those of square-planar gold(III) up to 1.9 mm/s off, most of all where the measured one is near zero.", "At Pd1, Pd2, Pd3, Pd4 and In, a coarser mesh of k-points may change the gradient by up to a quarter, or by 0.04 × 10²¹ V/m² where it is small.", "Where the asymmetry is near 1, Vzz's sign and axis say little."]}, "run_times": {"this_property": ["Our DFT code, r²SCAN single point with electric field gradients (12 atoms, 968 k-points): 1.7 min on 4 vCPUs (Intel Xeon).", "Our DFT code, r²SCAN single point with electric field gradients on a coarser k-mesh as a check (12 atoms, 432 k-points): 60 s on 4 vCPUs (Intel Xeon).", "Our DFT code, r²SCAN single point (12 atoms, 432 k-points): 76 s on 4 vCPUs (Intel Xeon).", "Together these used 16 vCPU-minutes."]}}